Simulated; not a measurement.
{"formula": "MgTa5Ir6", "space_group": "Immm", "property": "Mössbauer parameters", "of": {"nucleus": "193Ir"}, "method": {"name": "r²SCAN", "program": "dft", "known_error": "These runs use's own PAW data, which differ from the ground state's."}, "notes": ["Spin–orbit coupling is left out, which can move the gradients at and beside Ta and Ir. In our tests it moved some heavy elements' by next to nothing, and Bi's in Bi₂Se₃ by over half."], "values": {"sites": {"Ir1": {"isomer_shift_mm_per_s": 0.76, "quadrupole_splitting_mm_per_s": -1.37, "Vzz_1e21_V_per_m2": -8.85, "asymmetry": 0.2, "Vzz_axis": "along b"}, "Ir2": {"isomer_shift_mm_per_s": 0.85, "quadrupole_splitting_mm_per_s": 1.06, "Vzz_1e21_V_per_m2": 6.33, "asymmetry": 0.73, "Vzz_axis": "along its bonds to Mg and Ta"}}, "mean_isomer_shift_mm_per_s": 0.82}, "structure": {"cell": {"a": 4.204, "b": 7.255, "c": 12.335}, "sites": [["Mg", "2a", 0, 0, 0], ["Ta", "2d", 0.5, 0, 0.5], ["Ta", "4i", 0, 0, 0.3559], ["Ta", "4j", 0.5, 0, 0.1809], ["Ir", "4h", 0, 0.2793, 0.5], ["Ir", "8l", 0, 0.2334, 0.1687]], "relaxed_in": "r²SCAN", "starting_structure": "a calculated one from the Alexandria database"}, "ground_state": {"method": "r²SCAN", "program": "dft", "energy_above_hull_meV_per_atom": 5, "magnetic_order": "none"}, "notes_on_the_results": {"notes": ["The parameters are for atoms at rest. Velocities are for the γ ray of 73 keV. The splitting has the sign of eQVzz, for the ground level's tabulated quadrupole moment Q of +751 mb (Stone, IAEA, INDC(NDS)-0833, 2021). A site's number counts its element's sites in the structure's order.", "By Löwdin's projections in the DFT code, Ir1's d orbitals hold 8.01 electrons, and dxy + dx²−y² − (dxz + dyz)/2 − dz² is +0.01, with z along the axis of Vzz; Ir2's d orbitals hold 7.98 electrons, and dxy + dx²−y² − (dxz + dyz)/2 − dz² is −0.05, with z along the axis of Vzz. These counts move charge from anions to cations, so they compare only between sites with like neighbours, and to about 0.03 electron. A positive imbalance makes Vzz more positive, but uneven p orbitals, which aren't counted, often outweigh it.", "The isomer shift is against Ir metal, from the density at the nucleus by a straight line that is fitted to the measured shifts of 7 sites. So few sites make the known error itself unsure, and five of them are complex ions, which we calculated in salts of our own choice."]}, "run_times": {"this_property": ["r²SCAN single point with electric field gradients (12 atoms, 1,080 k-points): 2.0 min on 4 vCPUs (Intel Xeon).", "r²SCAN single point with electric field gradients on a coarser k-mesh as a check (12 atoms, 480 k-points): 54 s on 4 vCPUs (Intel Xeon).", "r²SCAN single point (12 atoms, 480 k-points): 18 s on 16 vCPUs (AMD EPYC).", "Together these used 17 vCPU-minutes."]}}